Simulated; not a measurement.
{"formula": "LiDyS2", "space_group": "R-3m", "property": "lattice thermal conductivity", "of": {"temperature_K": 600}, "method": {"name": "the phonons' Boltzmann equation with three-phonon, four-phonon and isotope scattering, and wave-like tunnelling between branches, on forces from r²SCAN", "program": "Our DFT code, phono3py 4.13 and FourPhonon 1.3, with our own scripts for the force constants", "known_error": "In our tests near 300 K, some in PBEsol, crystals that were too anharmonic for this method or had imaginary modes came out at 0.3 to 4 times the measured value."}, "notes": ["The crystal is taken as perfectly ordered, and any mixing of its elements on one kind of site, as in a solid solution, would usually lower the conductivity, and greatly if their masses differ widely.", "Wavevectors q are in the reciprocal axes of the conventional cell.", "Our tests of these vibrations against measurement had no crystal with a partly filled 4f shell in the core.", "The remaining notes are on the crystal's structure and ground state.", "Dy is calculated as trivalent, with its 4f electrons held in the core, so their moment and levels are left out. Its PAW file is pslibrary's, regenerated with an added f projector that was set by agreement with VASP.", "The gap in r²SCAN is usually too narrow, but the 4f levels that are left out, above all Pr's and Tb's, can really lie inside a wide gap, and make the real one narrower still."], "caution": "Some of these results are doubtful; see the notes after them.", "values": {"conductivity_W_per_m_K": null}, "structure": {"cell": {"a": 3.903, "c": 18.51}, "sites": [["Li", "3a", 0, 0, 0], ["Dy", "3b", 0, 0, 0.5], ["S", "6c", 0, 0, 0.2498]], "relaxed_in": "r²SCAN", "starting_structure": "a calculated one from the Materials Project"}, "ground_state": {"method": "r²SCAN", "program": "our DFT code", "energy_above_hull_meV_per_atom": 0, "magnetic_order_without_4f_moments": "none"}, "notes_on_the_results": {"notes": ["The conductivity isn't settled, since at 600 K the calculated widths of its phonons are on average 33.4% of their frequencies, counting none as over 100%, and we trust this perturbation theory only up to 8%. Without four-phonon scattering, whose calculated rates are unsure once they are so high, the mean width would be 8.3%. The fitted force constants give no imaginary phonon.", "The solution itself came to 0.96 W/(m K), as a mean over directions. That and the figures below may be far off, and count as no values. In our tests, crystals that were too anharmonic mostly came out at 0.4 to 0.9 times their measured conductivities, but CuI at 4 times. The force constants were fitted to the forces in 108 randomly displaced supercells, with Born charges found by perturbation theory in our DFT code with r²SCAN.", "By direction, the solution came to 1.13 W/(m K) in the plane of a and b, and 0.63 along c.", "The heat capacity is 2.00 MJ/(m³ K). In displacements as large as classical thermal motion's, the cubic forces are 28% of the harmonic ones. The strongest bonds set that figure, which says little of a loosely held atom. Over all the modes, most of which carry little heat, the phonons' widths are on average 33.4% of their frequencies, and would be 8.3% without four-phonon scattering. Four-phonon collisions make 32% of the scattering of those that carry the heat.", "Half of the heat is carried by phonons below 64 cm⁻¹, and nine tenths below 151, in a spectrum that reaches 359. Half is carried by free paths of over 4.3 nm, in modes that hold 1.6% of the heat capacity. Half is carried by phonons that are faster than 2.4 km/s, and half by those that live longer than 1.6 ps. These medians follow whichever modes still carry the heat, so more scattering can raise them.", "By frequency, in steps of 50 cm⁻¹ from zero, the shares of the heat are 39, 43, 8, 1, 4 and 4%, with 2% above 300. By branch, counted from the lowest at each wavevector, the first 6 carry 11, 42, 37, 0, 0 and 0%, and the other 6 together 9%.", "These are the 8 modes with the largest shares of the heat on this mesh of 3,249 wavevectors, each with its number of equivalent wavevectors, its frequency, speed and lifetime, and their joint share: branch 3 at q = (1/19, 0, 0), ×6, 26 cm⁻¹, 5.0 km/s, 10 ps, 5.4%; branch 2 at q = (1/19, 0, 0), ×6, 16 cm⁻¹, 3.0 km/s, 17 ps, 3.3%; branch 3 at q = (0, 0, 1/3), ×2, 24 cm⁻¹, 3.9 km/s, 21 ps, 3.0%; branch 2 at q = (1/19, 0, 1/3), ×6, 22 cm⁻¹, 2.6 km/s, 18 ps, 2.7%; branch 2 at q = (0, 1/19, 1/3), ×6, 22 cm⁻¹, 2.8 km/s, 11 ps, 1.8%; branch 1 at q = (1/19, 0, 1/3), ×6, 22 cm⁻¹, 2.7 km/s, 9.9 ps, 1.6%; branch 2 at q = (1/19, 1/19, 2/3), ×12, 40 cm⁻¹, 2.4 km/s, 9.3 ps, 1.5%; branch 3 at q = (0, 1/19, 1/3), ×6, 33 cm⁻¹, 4.2 km/s, 3.9 ps, 1.5%. The modes nearest Γ also stand for the longer waves that the mesh misses, so their shares, and those of the lowest frequencies, depend on the mesh. The four-phonon rates are sampled at random, so the lifetime and share of a mode that is scattered mostly that way can be far off.", "It would be 48% higher without four-phonon scattering, the same with one isotope of each element, and the same by relaxation times, which treat every collision as resisting the flow. Tunnelling between modes gives 25% of it, or 0.24 W/(m K), which is left out of the shares of the heat above. Our own correction for the longest sound waves, which phono3py's mesh samples poorly, gives 7% of the conductivity. In grains of 100 nm, whose walls scatter every phonon, it is 0.88 W/(m K), or 92% as much. That includes 0.24 W/(m K) of tunnelling, which was calculated again with the walls' scattering added to the modes' widths. Of the heat in those grains, tunnelling aside, half is carried below 68 cm⁻¹ and nine tenths below 216, and the lowest three branches carry 89%. With tunnelling, the conductivity within such a grain is 1.05 W/(m K) along a, 1.05 along b and 0.55 along c. Tunnelling isn't calculated again for the mean values without four-phonon scattering and with one isotope of each element, but is held at 0.24 W/(m K).", "By the fitted force constants, the lowest optical mode at Γ is 138 cm⁻¹, moving the atoms mostly perpendicular to c, with 82% of its kinetic energy on Li and 12% on Dy; and the lowest mode of the waves that double the cell, at q = (0, 0, 3/2), is 37 cm⁻¹, moving the atoms mostly perpendicular to c, with 78% of its kinetic energy on Dy and 22% on S. Under 40 cm⁻¹ the fit can be off by tens of cm⁻¹, and can hide a weak instability. A mode can be low because its atoms are heavy, so these shares needn't show which atom is held most loosely.", "At 600 K its phonons are strongly damped. Heat then also shifts their frequencies, which is left out, and can change the value by a third or more. The 4f levels of Dy, which scatter phonons and hold heat in a real crystal, are left out.", "A separate calculation of its harmonic spectrum, by frozen waves, found no imaginary mode at its own wavevectors.", "The remaining notes are on the crystal's structure and ground state.", "Only estimates put some other structures of this formula higher, so one may still be lower. They rest partly on a stored DFT result in VASP's r²SCAN, shifted by a fit to the scale of our DFT code's r²SCAN, and partly on a structure that a learned potential relaxed, and DFT didn't."]}, "run_times": {"this_property": ["Drawing of randomly displaced supercells: 1 s on 4 vCPUs (Intel Xeon).", "Our DFT code, r²SCAN single point, 14 runs: from 8 s to 14 s (both of those: 32 atoms, 18 k-points) on 16 vCPUs (AMD EPYC), summing to 2.6 min.", "Our DFT code, r²SCAN single point, 98 runs: from 10 s (16 atoms, 25 k-points) to 23 s (32 atoms, 12 k-points) on 4 vCPUs (AMD EPYC), summing to 25 min.", "Our DFT code, r²SCAN DFPT permittivity and Born charges with their ground state (4 atoms, 108 k-points, 864-point k-mesh for the field's response in a reduced basis, 1,176-point k-mesh for the sum of the electric susceptibility): 90 s on 4 vCPUs (AMD EPYC).", "phono3py and FourPhonon, phonon Boltzmann transport with three-phonon scattering and randomly sampled four-phonon processes, after a fit of force constants to given forces (4 atoms, 3,249 three-phonon q-points): 1.9 min on 16 vCPUs (AMD EPYC).", "Together these used 3.0 vCPU-hours."]}}